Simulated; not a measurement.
{"formula": "Nb6Mo5Al", "space_group": "Immm", "property": "optical response and colour of a metal", "method": {"name": "r²SCAN", "program": "dft", "known_error": "In our tests on 21 metals, its reflectance near 633 nm missed the measured one by 4 percentage points in the median, but by 19 to 28 in copper, TiN and AuAl₂, and in an earlier test by 38 in VN."}, "notes": ["The spectrum is that of independent particles, without local fields or spin–orbit coupling. The free electrons' damping isn't calculated, but taken as 0.1 eV. The transitions between bands are smeared by 0.1 eV, and their lifetimes, which would smooth peaks and dips, are left out.", "A reflectance is a flat surface's at normal incidence, and the colour is that of its mirror reflection in daylight. They and ε are means over polarisations. The film is free-standing and has that mean ε, and the sunlight is AM1.5G. The sphere is far smaller than the wavelength, and a value for a range is a mean over photon energy.", "The lowest plasmon is taken as the first energy at which ε₁ rises through zero with an ε₂ under 2, or under 5 if that zero is sharp. The strongest peak of energy loss can lie far higher. Over 8 eV ε₁ often grazes zero, so the plasmon can be many eV wide, and another zero could have counted. Its energy hasn't been tested against measurement."], "structure": {"cell": {"a": 4.533, "b": 6.477, "c": 13.673}, "sites": [["Nb", "4g", 0, 0.2406, 0], ["Nb", "8l", 0, 0.2534, 0.3313], ["Mo", "2b", 0, 0.5, 0.5], ["Mo", "4i", 0, 0, 0.1687], ["Mo", "4j", 0.5, 0, 0.3402], ["Al", "2c", 0.5, 0.5, 0]], "relaxed_in": "r²SCAN", "starting_structure": "a calculated one from the Alexandria database"}, "values": {"unscreened_plasma_energy_of_free_electrons_eV": 4.56, "least_unscreened_plasma_energy_over_polarisations_eV": 4.24, "polarisation_of_plasmon_and_onset": "along b", "lowest_plasmon_eV": 15.27, "interband_onset_eV": null, "reflectance_percent": {"450 nm": 56, "550 nm": 60, "633 nm": 63, "650 nm": 64}, "permittivity_at_633_nm": {"ε1": -4.5, "ε2": 32}, "interband_ε2": {"0.5 eV": 85, "0.75 eV": 79, "1 eV": 58, "1.25 eV": 46, "1.5 eV": 44, "2 eV": 31, "3 eV": 22, "5 eV": 16}, "plasmonic_quality_−ε1/ε2_at_633_nm": 0.14, "colour_CIELAB": {"L*": 82, "a*": 1, "b*": 4, "C*": 4}, "sunlight_absorbed_by_an_opaque_piece_percent": 35, "daylight_through_a_10_nm_film_percent": 15, "width_of_hyperbolic_range_eV": 0.0, "absorption_of_a_small_sphere_in_water_um2_per_um3": {"400 to 700 nm": 10, "700 to 1350 nm": 3.1}, "mean_interband_ε2_from_800_to_2500_nm": 60}, "ground_state": {"method": "r²SCAN", "program": "dft", "energy_above_hull_meV_per_atom": 24, "magnetic_order": "none"}, "notes_on_the_results": {"notes": ["The free electrons' plasma energy is 4.56 eV (4.2 along a, 4.8 along b and 4.6 along c). The plasmon is given for light polarised along b, where the crystal conducts best. That polarisation's ε₁ first rises through zero at 1.01 eV, but with an ε₂ of 53 that is too damped to count as a plasmon. The lowest zero that is sharp, or has little loss, is the plasmon at 15.27 eV.", "For light polarised along b, the ε₂ of the transitions between bands is already over 1 at 0.3 eV, the lowest energy that is looked at, so no onset is given. A clear window, in which it stays under 1 just above the plasmon, is looked for only where the plasmon lies under 5 eV.", "The absorption of a small sphere of it in water has no strong, clear peak between 0.5 and 5 eV, but rises to 31 μm² per μm³ by 5 eV. The sphere's plasmon needs ε₁ near −3.5 and a small ε₂.", "From 2.54 eV to 3.13 eV, ε₁ is negative for one polarisation and positive for another, and that is the widest of several such stretches. But to count as hyperbolic it has to be larger in size than ε₂ in both, and no such range is 0.05 eV wide. Within that stretch it comes nearest at 2.92 eV, where ε is −0.75 + 22i along a, −0.81 + 22i along b and 0.83 + 22i along c."]}, "run_times": {"this_property": ["r²SCAN single point with independent-particle optics (12 atoms, 320 k-points, 160-point k-mesh for the optics, 192 bands, k·p interpolation between the k-points): 3.0 min on 4 vCPUs (AMD EPYC)."]}}